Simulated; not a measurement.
{"formula": "Cs2PdPt3O6", "space_group": "R-3m", "property": "effective masses", "method": {"name": "r²SCAN without spin–orbit coupling or phonons, as the bare bands' conductivity masses, averaged over each edge's carriers at 300 K", "program": "The DFT code and BoltzTraP2 26.3.1"}, "notes": ["A carrier's mass is the harmonic mean over directions.", "The distance to the next band is the least at one k-point, among the states within 0.1 eV of the edge.", "Spin–orbit coupling on its heavy atoms can change the masses markedly.", "Coordinates of k are in the reciprocal axes of the conventional cell.", "The remaining notes are on the crystal's structure and ground state.", "With spin–orbit coupling a gap in r²SCAN is usually too narrow, so it needn't be nearer the real one than the gap without."], "caution": "Some of these results are doubtful; see the notes after them.", "values": {"electron_mass_mₑ": 3.1, "electron_masses_by_direction_mₑ": {"in the ab plane": 2.2, "along c": 12}, "electron_density_of_states_mass_mₑ": 10, "effective_density_of_conduction_states_at_300_K_per_cm3": 8.5e+20, "conduction_bottom_at": "zone-boundary point k = (0, 0.5, 1)", "distance_to_the_next_conduction_band_eV": 0.0, "hole_mass_mₑ": 2.1, "hole_masses_by_direction_mₑ": {"in the ab plane": 1.4, "along c": 30}, "hole_density_of_states_mass_mₑ": 4.8, "effective_density_of_valence_states_at_300_K_per_cm3": 2.7e+20, "valence_top_at": "Γ", "distance_to_the_next_valence_band_eV": 0.0}, "structure": {"cell": {"a": 6.264, "c": 19.402}, "sites": [["Cs", "6c", 0, 0, 0.1791], ["Pd", "3a", 0, 0, 0], ["Pt", "9e", 0.5, 0, 0], ["O", "18h", 0.1652, 0.8348, 0.6174]], "relaxed_in": "r²SCAN", "starting_structure": "a calculated one, made by putting other elements into a structure from the Materials Project or the Crystallography Open Database and relaxing it with the learned potential PET-OMat"}, "ground_state": {"method": "r²SCAN", "program": "dft", "energy_above_hull_meV_per_atom": 66, "magnetic_order": "none"}, "notes_on_the_results": {"notes": ["Two bands meet at the valence top, to within 5 meV.", "The gap of these bands, 0.31 eV, is well under HSE06's with spin–orbit coupling, 0.78, so their edges may be other states than the real ones, or have other shapes.", "The remaining notes are on the crystal's structure and ground state.", "In r²SCAN, a gap as narrow as this crystal's is often half the real one, or less."], "on_the_method": {"known_error": "We have no test on bands as narrow as its electrons', whose masses depend strongly on the functional, and whose real carriers often hop as small polarons."}}, "run_times": {"this_property": ["r²SCAN single point with band energies, 2 runs (12 atoms, 100 k-points): 14 s (bands at 1 k-point) and 27 s (bands at 32 k-points) on 4 vCPUs (Intel Xeon).", "r²SCAN single point with band energies, 5 runs (12 atoms, 100 k-points): from 9 s (bands at 252 k-points) to 23 s (bands at 136 k-points) on 16 vCPUs, summing to 84 s.", "BoltzTraP2, band interpolation and Boltzmann transport (12 atoms, 4 bands, 594 irreducible k-points): 15 s on 4 vCPUs (Intel Xeon).", "Together these used 26 vCPU-minutes."]}}